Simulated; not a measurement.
{"formula": "WMo3S8", "space_group": "P-6m2", "property": "core-level binding energy in X-ray photoemission", "of": {"line": "Mo 3d5/2"}, "method": {"name": "HSE06 without the valence electrons' spin–orbit coupling, with a core electron taken out of one atom in a supercell of 108 atoms, and the valence electrons relaxed (ΔSCF)", "program": "dft", "known_error": "In our tests without moments, this calculation in HSE06 put 15 measured lines of elements past Ti too low by 0.4 to 2.8 eV, so only differences between one element's crystals should be set against measurements."}, "notes": ["The hole leaves the supercell charged. The DFT code adds -0.07 eV for its periodic images, with the electrons' permittivity of 5.7 to 14.3 that it gives in r²SCAN.", "Counted from the valence band's top, an energy tells as much of that top as of the atom's charge, and a spectrum that is counted from the Fermi level would lie higher.", "The sites of Mo are numbered as the structure lists them, and a value without a site is the mean over its atoms.", "The energies are the calculation's own, with no measured line to set their scale. In the supercell, the DFT code's search for a lower state of the electrons was off. Satellites, vibrations and surfaces are left out."], "caution": "The crystal's structure or ground state is in some doubt; see the notes after the results.", "structure": {"cell": {"a": 3.172, "c": 24.897}, "sites": [["W", "1a", 0, 0, 0], ["Mo", "1b", 0, 0, 0.5], ["Mo", "2h", "1/3", "2/3", 0.2503], ["S", "2g", 0, 0, 0.1878], ["S", "2g", 0, 0, 0.3128], ["S", "2h", "1/3", "2/3", 0.0627], ["S", "2h", "1/3", "2/3", 0.4375]], "relaxed_in": "r²SCAN+rVV10", "starting_structure": "a calculated one from the Alexandria database"}, "values": {"binding_energy_from_the_valence_band_top_eV": 227.65, "binding_energy_from_the_valence_band_top_by_site_eV": {"Mo1": 227.64, "Mo2": 227.66}, "counted_from": "the valence band's top"}, "ground_state": {"method": "r²SCAN+rVV10", "program": "dft", "energy_above_hull_meV_per_atom": 0, "magnetic_order": "none"}, "notes_on_the_results": {"notes": ["The same calculation in plain r²SCAN gives a mean of 229.25 eV. Part of that difference is the core's own, and alike in all of the element's crystals.", "The remaining notes are on the crystal's structure and ground state.", "The crystal's relaxation began in space group P3m1 with 12 atoms in the primitive cell, and ended within 0.03 Å of the higher symmetry of space group P-6m2.", "At its size, the gap in r²SCAN+rVV10 is typically 20 to 40% too narrow, by our tests, and can be under half the real one."]}, "run_times": {"this_property": ["HSE06 single point (12 atoms, 81 k-points): 20 s on 16 vCPUs (AMD EPYC).", "r²SCAN DFPT permittivity and Born charges with their ground state (12 atoms, 242 k-points, further k-points of its own for the field's response): 22 s on 16 vCPUs (AMD EPYC).", "pydefect, image-charge correction: 2 s on 4 vCPUs (AMD EPYC).", "HSE06 ΔSCF core-level binding energy from a ground state and a spin-polarised core-hole run, 2 runs (108 atoms, 9 k-points): 92 min to 2.1 h each on 32 vCPUs (Intel Xeon).", "r²SCAN+rVV10 single point (12 atoms, 81 k-points): 9 s on 4 vCPUs (AMD EPYC).", "r²SCAN single point (12 atoms, 81 k-points): 7 s on 4 vCPUs (AMD EPYC).", "r²SCAN ΔSCF core-level binding energy from a ground state and a spin-polarised core-hole run, 2 runs (108 atoms, 9 k-points): 6.2 to 7.5 min each on 16 vCPUs (AMD EPYC).", "Together these used 120 vCPU-hours."]}}